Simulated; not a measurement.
{"formula": "HfMo2", "space_group": "Fd-3m", "property": "relaxed structure and ground state", "method": {"name": "vdW-DF-cx", "program": "VASP 6.6.1", "in_general": "The crystal is relaxed with density functional theory in VASP, a plane-wave PAW code, using vdW-DF-cx, a nonlocal van der Waals functional, with spin. DFT starts from a learned potential's guess (PET-MAD or PET-OMat) where that lies near the starting structure, and from the starting structure too where the guess goes far. A few collinear magnetic orders are tried wherever a moment survives, and the relaxation keeps the starting symmetry unless such an order lowers it. All this is at 0 K, for perfectly ordered crystals, without zero-point energy, spin–orbit coupling or a Hubbard U. VASP gives the energies, forces and stresses, and our own optimiser moves the atoms and the cell, with the stress corrected for the finite cutoff."}, "values": {"volume_Å3_per_atom": 17.57, "density_g_per_cm3": 11.67, "formation_energy_eV_per_atom": -0.149, "band_gap_eV": 0.0, "magnetic_order": "none"}, "structure": {"origin_choice": 2, "cell": {"a": 7.498}, "sites": [["Hf", "8a", 0.125, 0.125, 0.125], ["Mo", "16d", 0.5, 0.5, 0.5]], "relaxed_in": "vdW-DF-cx", "starting_structure": "a measured one from the Crystallography Open Database", "before_relaxation": {"space_group": "Fd-3m", "origin_choice": 2, "cell": {"a": 7.545}, "sites": [["Hf", "8a", 0.125, 0.125, 0.125], ["Mo", "16d", 0.5, 0.5, 0.5]]}}, "measured": ["Measured at an unlisted temperature: a = 7.545 Å (Rapp, Journal of the Less-Common Metals 21, 27, 1970; COD 1522747). The relaxed volume is 1.9% smaller."], "notes_on_the_results": {"notes": ["Relaxed HfMo₂: space group Fd-3m, 6 atoms in the primitive cell, 17.57 Å³ per atom, 11.67 g/cm³", "Neighbours: Hf has 12 Mo at 3.11 Å and 4 Hf at 3.25 Å. Mo has 6 Mo at 2.65 Å and 6 Hf at 3.11 Å [icosahedron].", "Formation energy: −0.149 eV per atom, from hcp Hf (space group P6_3/mmc) and bcc Mo (space group Im-3m).", "Magnetism: no moments. No lower state came from starting with parallel spins.", "Band gap (vdW-DF-cx): none, so it is a metal. The density of states at the Fermi level, averaged over about 0.1 eV, is 0.50 per eV per atom."]}, "run_times": {"this_calculation": ["VASP, vdW-DF-cx single point, 4 runs (6 atoms): from 24 s (6×6×6 k-mesh, light settings) to 94 s (432 k-points) on 16 vCPUs (AMD EPYC), summing to 3.3 min.", "The learned potential PET-OMat, finite-difference Hessian to precondition DFT's relaxation (6 atoms): 9 s on 4 vCPUs (AMD EPYC).", "VASP, vdW-DF-cx relaxation (6 atoms, 6×6×6 k-mesh, 3 steps): 80 s on 16 vCPUs (AMD EPYC).", "VASP, vdW-DF-cx single point with band energies (6 atoms, 432 k-points, bands at 45 k-points): 69 s on 16 vCPUs (AMD EPYC).", "Together these used 93 vCPU-minutes."]}}